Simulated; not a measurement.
{"formula": "Sr6GeO8", "space_group": "Fm-3m", "property": "relaxed structure and formation energy", "method": {"name": "r²SCAN", "program": "dft", "known_error": "On oxides and halides in our tests, it missed measured formation enthalpies by 0.07 eV per atom and volumes by 1% on average. Its competing phases and elements may have used any of our builds. Put on one zero, their energies agreed within 0.13 meV per atom in nine of ten, but about one magnetic run in fifty ended in another state."}, "notes": ["A learned potential took the relaxation's first steps, and DFT finished it. No distortion of lower symmetry was looked for, except any that an order of spins or orbitals brings, so the crystal may be unstable against one.", "The hull is built from a list of measured and predicted phases of these elements, in the same method. Most of those were relaxed by a learned potential and then loosely by DFT, which in a few left the potential's cell as it was.", "A label such as O1 counts that element's sites, in the structure's order.", "The formation energy is relative to fcc Sr (ferromagnetic in r²SCAN, unlike the real metal; the moments lower that metal by about 8 meV per Sr atom), diamond Ge and O₂ molecules.", "Our list of phases has no other structure of this formula, so none was compared.", "The gap in r²SCAN is typically 20 to 30% too narrow, by our tests."], "values": {"formation_energy_eV_per_atom": -2.725, "energy_above_hull_meV_per_atom": 143, "cohesive_energy_eV_per_atom": 5.22, "band_gap_eV": 2.08, "gap_is_direct": false, "least_direct_gap_eV": 2.29, "density_g_per_cm3": 4.8, "volume_Å3_per_atom": 16.75, "magnetic_order": "none", "dimensions_of_bonding": 3, "is_polar": false, "nearest_neighbours_Å": {"Ge–O": 2.0, "Sr–O": 2.5}, "neighbours": {"Sr": "6 O (2 at 2.50 and 4 at 2.56 Å) [SrO₆ octahedron, angles 67 to 113°]", "Ge": "6 O at 2.00 Å [GeO₆ octahedron]", "O1": "6 Sr at 2.50 Å", "O2": "1 Ge at 2.00 Å and 4 Sr at 2.56 Å"}, "shortest_distances_of_other_pairs_Å": {"Sr–Sr": 3.54, "Sr–Ge": 3.54}, "lowest_mixture_of_other_formulas": [{"formula": "SrO", "space_group": "Fm-3m", "share_of_atoms": 0.533, "formation_energy_eV_per_atom": -2.976, "structure_is_from": "the Materials Project"}, {"formula": "Sr2GeO4", "space_group": "Pna2_1", "share_of_atoms": 0.467, "formation_energy_eV_per_atom": -2.746, "structure_is_from": "the Materials Project"}], "energy_above_that_mixture_meV_per_atom": 143}, "structure": {"cell": {"a": 10.017}, "sites": [["Sr", "24d", 0, 0.25, 0.25], ["Ge", "4a", 0, 0, 0], ["O", "8c", 0.25, 0.25, 0.25], ["O", "24e", 0.1994, 0, 0]], "relaxed_in": "r²SCAN", "before_relaxation": {"source": "a guess, made by putting other elements into a structure that a learned potential had relaxed, and scaling its cell", "space_group": "Fm-3m", "cell": {"a": 10.076}, "sites": [["Sr", "24d", 0, 0.25, 0.25], ["Ge", "4a", 0, 0, 0], ["O", "8c", 0.25, 0.25, 0.25], ["O", "24e", 0.212, 0, 0]]}}, "notes_on_the_results": {"notes": ["Through its 6 O, Sr shares edges with 8 Sr and 2 Ge, and corners with 6 Sr (Sr–O–Sr 157 to 180°). Through its 6 O, Ge shares edges with 12 Sr.", "No moments survive from a start with parallel spins.", "The band gap is indirect, from X to Γ. The least direct gap lies at Γ."]}, "run_times": {"relaxation_and_ground_state": ["The learned potential PET-MAD, first guess at the structure, which DFT may not use (15 atoms): 12 s on 4 vCPUs (AMD EPYC).", "r²SCAN single point, 2 runs (15 atoms): 8 s (6×6×6 k-mesh) and 10 s (4×4×4 k-mesh, spin-polarised) on 4 vCPUs (AMD EPYC).", "r²SCAN relaxation (15 atoms, 4×4×4 k-mesh, 5 steps): 10 s on 4 vCPUs (AMD EPYC).", "r²SCAN single point with band energies, 2 runs (15 atoms, 4×4×4 k-mesh): 7 s (bands at 5 k-points) and 8 s (bands at 20 k-points) on 4 vCPUs (AMD EPYC).", "Together these used 3.7 vCPU-minutes."]}}